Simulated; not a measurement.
{"subject": "Diffusion of one W adatom on Cu(111) with Ni in a quarter of its top layer", "series": ["Adatoms on Cu(111) with Ni in a quarter of its top layer, in which the adatom changes", "W adatoms on Cu(111), with a solute in a quarter of its top layer, in which the solute changes"], "substrate": "The cell has Cu₆₀Ni₄ and one adatom, in 10.07 × 10.07 Å at 60°, and is 21.7 Å high. It was cut from the fcc crystal (a = 3.561 Å in r²SCAN+rVV10), with close-packed rows along x, and its lowest 32 atoms are held. The added element's arrangement is a chosen model, p(2×2), and wasn't compared with others, such as mixed, clustered or misfitted ones. The clean slab was relaxed in each semilocal method, also from one random shake, which found nothing lower by over 0.02 eV. No other reconstruction was tried, whatever the real face does.", "method": {"r²SCAN+rVV10": "Plane-wave PAW in the DFT code, with a cutoff of 510 eV (the middle of a smooth one), 3 × 3 k-points centred on Γ, Gaussian smearing of 0.15 eV extrapolated to zero, and a dipole correction. Spin is collinear, with a free moment. Each site and saddle is converged to 0.03 eV/Å on DFT's own forces, and each saddle's DFT curvature along its path is negative or nearly zero, unless a doubt says otherwise. Forces had an SCF tolerance of 1e-6 eV an atom, which is looser than the default. Each energy had the default, and the program's search for lower electronic states.", "PBEsol": "Converged in the same way at its own lattice constant (+0.1%), with a cutoff of 420 eV. Its points began at r²SCAN+rVV10's, and it had no search of its own for other sites or paths.", "RPBE": "Converged in the same way at its own lattice constant (+3.2%), with a cutoff of 420 eV. Its points began at r²SCAN+rVV10's, and it had no search of its own for other sites or paths.", "search": "The learned potential PET-OMat-S v1.0.0, corrected to this case's 27 r²SCAN+rVV10 points, proposed the structures. From 10 unlike places it found 1 site and traced 4 paths between sites, and 4 exchanges with one surface atom, of which DFT followed the lowest if it came within about 0.6 eV of the hops. Every energy here is DFT's, but which sites a saddle joins, and the stability of each point in other directions, rest on that corrected potential.", "left_out": "The energies have no zero-point or thermal part, and no spin–orbit coupling. The cell is neutral, and the surface has no defects but those named."}, "known_errors": ["No measurement on a strained, capped, alloyed or partly covered metal was compared. Against 87 measured barriers on flat faces, mostly of metals, r²SCAN+rVV10's median error is 26% (0.08 eV), more often too high than too low, which misses our mark of 20%. Between cases that share an adatom or a substrate and differ by over 0.1 eV, it has the right order in 169 of 186 pairs, with a mean error of 47% of the mean difference. The measurements have errors too, and those of different laboratories sometimes differ severalfold. On the 67 that all three have, the median errors are 25% in r²SCAN+rVV10, 26% in PBEsol and 19% in RPBE.", "Against 26 measured adsorption energies of metal atoms, nearly all on metals, r²SCAN+rVV10's median error is 26% (0.53 eV; always guessing the measured median gives 15%), and it binds too strongly in 21. That misses our mark of 10%.", "A harder search from other starts, begun on another potential, was made for 24 random cases of this sort. It changed none of 31 barriers by over 0.03 eV, and 2 more had a value in only one of the searches. Rearranged structures are only met by chance, and it met one over 0.1 eV below the usual search's lowest in 1 of those cases. In one its lowest site was 1.6 eV (20%) higher.", "In 15 random cases on flat metals, two more layers with a finer k-mesh and more vacuum changed barriers by a mean of 0.01 eV (2% of their mean size) and at most 0.03 eV, and adsorption energies by a mean of 0.04 eV (1% or less of their mean size) and at most 0.14 eV. In 1 case the larger cell gave no barrier. In one more the two cells' lowest sites were unlike structures, 2.8 eV apart.", "In 11 random cases on flat metals, a wider cell changed barriers by a mean of 0.01 eV (3% of their mean size) and at most 0.07 eV, and adsorption energies by a mean of 0.04 eV (1% of their mean size) and at most 0.11 eV. In one more the two cells' lowest sites were unlike structures, 1.1 eV apart."], "meanings": "An adsorption energy is from the clean slab and the free atom, and is negative where the atom binds. A barrier for hopping is the highest saddle on the lowest route that was found from the adatom's lowest site to a copy of it, less that site's energy. A structure counts as rearranged, and not as a site, if an atom of the slab has left its place, or if the adatom lies over 2 Å below where it would touch the slab from above (by covalent radii). In an exchange the adatom takes a surface atom's place, and that atom becomes the adatom. Its barrier also counts from the lowest site.", "energies_eV": {"barrier for hopping, in the easiest direction": {"r²SCAN+rVV10": 0.699, "PBEsol": 0.838, "RPBE": 0.706}, "barrier for exchange with a surface atom": {"r²SCAN+rVV10": 0.977, "PBEsol": 0.982, "RPBE": 0.77}, "adsorption energy": {"r²SCAN+rVV10": -3.823, "PBEsol": -4.453, "RPBE": -3.286}, "energy after an exchange, from the adatom's lowest site": {"r²SCAN+rVV10": -2.02}}, "agreement_between_methods": ["The barrier for hopping spans 0.139 eV among these 3 methods, or 19% of their mean size.", "The adsorption energy spans 1.167 eV among these 3 methods, or 30% of their mean size.", "Of the easiest hop and exchange, the easiest hop is lower in r²SCAN+rVV10, PBEsol and RPBE.", "They agree on the sign of each energy that more than one of them gives."], "rates_per_second": {"about": "At 25, 100, 250 and 400 °C, for crossing one copy of that saddle from the site that its barrier counts from, by transition-state theory with no tunnelling or recrossing. Every method takes r²SCAN+rVV10's prefactors, which treat the adatom alone, on a held slab, as a quantum harmonic oscillator. The prefactors haven't been checked against measurements, and an error of 0.1 eV in a barrier changes a rate 49-fold at 25 °C and 5.6-fold at 400 °C.", "hopping, in the easiest direction": {"prefactor": "1.7e12, 1.7e12, 1.7e12, 1.7e12 (from vibrations of 1.0, 2.5 and 4.0 THz at the site, and 1.7 and 3.4 THz across the saddle)", "r²SCAN+rVV10": "2.6e0, 6.2e2, 3.2e5, 1.0e7", "PBEsol": "1.2e-2, 8.2e0, 1.4e4, 9.1e5", "RPBE": "2.0e0, 5.0e2, 2.7e5, 8.8e6", "fastest_over_slowest": "2.2e2, 75, 22, 11"}, "exchange with a surface atom": {"prefactor": "1.7e12, 1.7e12, 1.7e12, 1.7e12 (assumed to be that for hopping in the easiest direction, so these rates may be tenfold off or more)", "r²SCAN+rVV10": "5.3e-5, 1.1e-1, 6.6e2, 8.3e4", "PBEsol": "4.3e-5, 9.3e-2, 5.9e2, 7.6e4", "RPBE": "1.7e-1, 6.8e1, 6.5e4, 2.9e6", "fastest_over_slowest": "3.8e3, 7.3e2, 1.1e2, 39"}}, "routes_in_r²SCAN+rVV10": {"barrier for hopping, in the easiest direction": "Routes of this height span the whole plane. On the corrected potential one of them has 4 moves, of 3.1, 0.8, 1.1 and 0.8 Å, and advances by (-2.5, -4.4) Å.", "barrier for exchange with a surface atom": "On the corrected potential the Cu atom that is pushed out ends 3.1 Å from where the adatom was."}, "sites_and_saddles_in_r²SCAN+rVV10": {"lowest site": {"place": "0.3 Å from a bridge", "nearest_neighbours_A": "1 Ni at 2.19, 1 Cu at 2.45, 1 Cu at 2.65", "height_over_the_clean_slab's_outermost_atom_A": 1.74, "most_displaced_atom_of_the_slab": "Ni, by 0.15 Å", "adatom's_Bader_charge_e": 0.34, "adatom's_Hirshfeld_moment_muB": 2.72, "cell's_moment_muB": 3.02, "change_in_the_work_function_eV": -0.72, "atoms_around_the_adatom_A": "W 0.00 0.00 0.00; Ni 0.44 -0.98 -1.91; Cu -0.92 1.42 -1.77; Cu 1.62 1.31 -1.64; Cu -2.08 -0.83 -1.64; Cu 2.92 -0.87 -1.71; Cu -0.87 -3.06 -1.71; Cu 0.39 0.59 -3.80; Cu 1.68 -3.07 -1.74; Cu 0.40 3.52 -1.73; Cu -3.40 1.32 -1.73"}, "saddle of the hop": {"energy_over_the_lowest_site_eV": 0.699, "place": "an hcp hollow (above an atom of the second layer)", "nearest_neighbours_A": "1 Cu at 2.45, 2 Cu at 2.49", "height_over_the_clean_slab's_outermost_atom_A": 1.91, "most_displaced_atom_of_the_slab": "Cu, by 0.11 Å", "adatom's_Bader_charge_e": 0.31, "adatom's_Hirshfeld_moment_muB": 3.67, "cell's_moment_muB": 4.61, "change_in_the_work_function_eV": -0.63, "adatom's_rough_share_of_the_motion_along_the_path": 0.76, "atoms_around_the_adatom_A": "W 0.00 0.00 0.00; Cu 1.25 0.72 -1.98; Cu -1.40 0.70 -1.93; Cu -0.10 -1.56 -1.93; Ni 2.40 -1.49 -1.95; Ni -0.09 2.83 -1.95; Ni -2.60 -1.50 -1.96; Cu -0.09 -0.05 -3.97"}, "saddle of the exchange": {"energy_over_the_lowest_site_eV": 0.977, "nearest_neighbours_A": "1 Ni at 2.18, 1 Cu at 2.36, 1 Cu at 2.47, 1 Cu at 2.69", "height_over_the_clean_slab's_outermost_atom_A": 1.51, "most_displaced_atom_of_the_slab": "Cu, by 1.61 Å, with its neighbours 1 Ni at 2.25, 1 Cu at 2.33, 1 W at 2.36 Å", "adatom's_Bader_charge_e": 0.47, "adatom's_Hirshfeld_moment_muB": 2.22, "cell's_moment_muB": 2.83, "change_in_the_work_function_eV": -0.36, "adatom's_rough_share_of_the_motion_along_the_path": 0.3, "atoms_around_the_adatom_A": "W 0.00 0.00 0.00; Ni 0.46 1.30 -1.70; Cu -1.68 -1.64 -0.24; Cu 1.67 -1.01 -1.52; Cu -2.07 1.02 -1.38; Cu 0.25 -3.06 -1.40; Cu 2.91 1.19 -1.48; Cu -0.90 0.44 -3.55; Cu -0.92 3.34 -1.49; Cu 0.34 -1.71 -3.52; Cu 1.63 0.45 -3.59; Cu -3.52 -1.02 -1.54; Cu 1.61 3.38 -1.50"}, "end of the exchange": {"energy_over_the_lowest_site_eV": -2.02, "nearest_neighbours_A": "1 Ni at 2.41, 1 Ni at 2.49, 1 Cu at 2.50, 2 Cu at 2.55, 3 Cu at 2.56, 1 Cu at 2.57, 1 Cu at 2.59", "height_over_the_clean_slab's_outermost_atom_A": 0.03, "most_displaced_atom_of_the_slab": "Cu, by 2.52 Å, with its neighbours 1 Ni at 2.32, 1 Cu at 2.38, 1 W at 2.50 Å", "place": "in the place of the atom that it pushed out", "adatom's_Bader_charge_e": 0.62, "adatom's_Hirshfeld_moment_muB": 0.0, "change_in_the_work_function_eV": -0.35, "atoms_around_the_adatom_A": "W 0.00 0.00 0.00; Ni 1.21 2.09 -0.06; Ni -1.21 -2.18 -0.10; Cu -1.42 -0.92 1.84; Cu -1.27 -0.74 -2.09; Cu -0.01 1.45 -2.10; Cu 1.27 -0.76 -2.08; Cu -1.31 2.19 0.01; Cu 2.56 -0.05 0.01; Cu 1.31 -2.22 0.02; Cu -2.59 0.04 0.00; Cu 2.52 1.43 -2.06; Cu -2.53 1.44 -2.07; Cu 0.01 -2.93 -2.08"}}, "clean_surface": {"work_function_eV": {"r²SCAN+rVV10": 5.0, "PBEsol": 5.02, "RPBE": 4.66}, "top_layer's_d_band_centre_from_the_Fermi_level_eV": {"r²SCAN+rVV10": {"Cu": -2.49, "Ni": -1.05}}}, "free_atom": {"moment_muB": {"r²SCAN+rVV10": 6.0, "PBEsol": 6.0, "RPBE": 6.0}, "note": "Each is that method's lowest state, while the real atom has 4 unpaired electrons (by ASE's table)."}, "run_times": ["r²SCAN+rVV10 relaxation of a bulk metal in the DFT code (1 atoms): 8 s on 8 vCPUs (AMD EPYC).", "r²SCAN+rVV10 relaxation of a clean slab (64 atoms): 502 s on 16 vCPUs (AMD EPYC).", "search for sites and paths on the learned potential PET-OMat-S v1.0.0 (65 atoms): 271 s on 8 vCPUs (AMD EPYC).", "r²SCAN+rVV10 single points that steer the search in the DFT code, 8 runs (65 atoms): 205 to 456 s each on 16 vCPUs (AMD EPYC, Intel Xeon).", "search for sites and paths on the learned potential PET-OMat-S v1.0.0, corrected to the DFT points so far, 4 runs (65 atoms): 166 to 300 s each on 8 vCPUs (AMD EPYC).", "r²SCAN+rVV10 points that settle a minimum, and its search for lower states, in the DFT code, 3 runs (65 atoms): 574 to 1,416 s each on 16 vCPUs (Intel Xeon).", "r²SCAN+rVV10 points that settle a saddle, and its search for lower states, in the DFT code, 3 runs (65 atoms): 624 to 787 s each on 16 vCPUs (AMD EPYC, Intel Xeon).", "r²SCAN+rVV10 single point of a clean slab, with the search for lower states, in the DFT code (64 atoms): 1,170 s on 16 vCPUs (AMD EPYC).", "r²SCAN+rVV10 states of a free atom in the DFT code (1 atoms): 32 s on 8 vCPUs (AMD EPYC).", "r²SCAN+rVV10 single points for the adatom's vibrations in the DFT code, 2 runs (65 atoms): 599 to 1,296 s each on 16 vCPUs (Intel Xeon).", "PBEsol relaxation of a bulk metal in the DFT code (1 atoms): 7 s on 8 vCPUs (AMD EPYC).", "PBEsol relaxation of a clean slab, 2 runs (64 atoms): 30 to 295 s each on 16 vCPUs (AMD EPYC).", "PBEsol single point of a clean slab, with the search for lower states, in the DFT code (64 atoms): 412 s on 16 vCPUs (Intel Xeon).", "PBEsol states of a free atom in the DFT code (1 atoms): 13 s on 8 vCPUs (AMD EPYC).", "PBEsol points that settle a minimum, and its search for lower states, in the DFT code (65 atoms): 390 s on 16 vCPUs (Intel Xeon).", "PBEsol points that settle a saddle, and its search for lower states, in the DFT code, 2 runs (65 atoms): 681 to 908 s each on 16 vCPUs (Intel Xeon).", "RPBE relaxation of a bulk metal in the DFT code (1 atoms): 6 s on 8 vCPUs (AMD EPYC).", "RPBE relaxation of a clean slab, 2 runs (64 atoms): 35 to 287 s each on 16 vCPUs (AMD EPYC).", "RPBE single point of a clean slab, with the search for lower states, in the DFT code (64 atoms): 261 s on 16 vCPUs (AMD EPYC).", "RPBE states of a free atom in the DFT code (1 atoms): 13 s on 8 vCPUs (AMD EPYC).", "RPBE points that settle a minimum, and its search for lower states, in the DFT code (65 atoms): 865 s on 16 vCPUs (Intel Xeon).", "RPBE points that settle a saddle, and its search for lower states, in the DFT code, 2 runs (65 atoms): 371 to 579 s each on 16 vCPUs (Intel Xeon)."]}